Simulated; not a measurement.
{"formula": "Cu4O(SeO3)3", "space_group": "P-1", "property": "infrared spectrum", "method": {"name": "r²SCAN, from the harmonic vibrations at Γ and the Born charges, with those charges from Berry phases, and with the electronic permittivity in HSE06", "program": "dft", "known_error": "In our tests of r²SCAN on 200 measured infrared and Raman lines of 41 crystals, half of the frequencies were within 1.6% and nine in ten within 7%, soft ones worst, but no intensity was compared with a measurement; none of those tests was on a magnet."}, "notes": ["In our tests HSE06's electronic permittivity was 5% below the measured one in MnO, and 7 to 25% below PBEsol+U's in four oxides.", "By symmetry, the optical modes are 51Ag, seen in Raman spectra alone; and 48Au, seen in infrared spectra alone.", "Only a few kinds of bond are examined in naming a mode's motion, so it may also stretch others.", "The lines are at their harmonic, transverse frequencies. Stability away from Γ wasn't calculated. Intensities are areas, averaged over directions and for a mole of the formula as it's written. A relative one has the largest as 100, and is null where symmetry forbids the line. Only the main shares of the kinetic energy are given.", "The remaining notes are on the crystal's structure and ground state.", "r²SCAN can choose the wrong magnetic order, or give one to a crystal that really has none."], "caution": "Some of these results are doubtful; see the notes after them.", "structure": {"cell": {"a": 8.012, "b": 8.182, "c": 8.357, "alpha": 77.81, "beta": 65.6, "gamma": 81.49}, "sites": [["Cu", "2i", 0.0162, 0.3718, 0.1737], ["Cu", "2i", 0.1067, 0.1622, 0.4807], ["Cu", "2i", 0.1799, 0.5493, 0.3901], ["Cu", "2i", 0.4119, 0.4441, 0.7324], ["Se", "2i", 0.1025, 0.2081, 0.8315], ["Se", "2i", 0.3362, 0.8125, 0.5294], ["Se", "2i", 0.4464, 0.2808, 0.1175], ["O", "2i", 0.0171, 0.6424, 0.0421], ["O", "2i", 0.0298, 0.3853, 0.3956], ["O", "2i", 0.0379, 0.7926, 0.2741], ["O", "2i", 0.1296, 0.9215, 0.5729], ["O", "2i", 0.2602, 0.6542, 0.7115], ["O", "2i", 0.2774, 0.3191, 0.6622], ["O", "2i", 0.2842, 0.3321, 0.0296], ["O", "2i", 0.3497, 0.1322, 0.2927], ["O", "2i", 0.3576, 0.7063, 0.3631], ["O", "2i", 0.4111, 0.4577, 0.2181]], "relaxed_in": "r²SCAN", "starting_structure": "a calculated one from the Materials Project"}, "values": {"infrared_active_lines": 48, "strongest_line_cm-1": 631, "its_intensity_km_per_mol": 1213, "total_intensity_km_per_mol": 7474, "highest_polar_longitudinal_frequency_cm-1": 836, "lines": [{"frequency_cm-1": 55, "symmetry": "Ag", "relative_intensity": null, "raman_active": true, "kinetic_energy": "Se 42%, Cu 30%, O 28%"}, {"frequency_cm-1": 63, "symmetry": "Au", "relative_intensity": 0, "raman_active": false, "kinetic_energy": "Cu 50%, Se 27%, O 23%"}, {"frequency_cm-1": 72, "symmetry": "Ag", "relative_intensity": null, "raman_active": true, "kinetic_energy": "Se 43%, Cu 34%, O 23%", "motion": "shifts SeO₃ groups"}, {"frequency_cm-1": 78, "symmetry": "Au", "relative_intensity": 0, "raman_active": false, "kinetic_energy": "Se 37%, Cu 36%, O 27%"}, {"frequency_cm-1": 86, "symmetry": "Ag", "relative_intensity": null, "raman_active": true, "kinetic_energy": "Cu 52%, Se 31%, O 17%"}, {"frequency_cm-1": 89, "symmetry": "Au", "relative_intensity": 2, "raman_active": false, "kinetic_energy": "Cu 71%, O 20%"}, {"frequency_cm-1": 91, "symmetry": "Ag", "relative_intensity": null, "raman_active": true, "kinetic_energy": "Se 42%, Cu 33%, O 25%", "motion": "shifts SeO₃ groups"}, {"frequency_cm-1": 94, "symmetry": "Ag", "relative_intensity": null, "raman_active": true, "kinetic_energy": "Cu 44%, O 28%, Se 27%"}, {"frequency_cm-1": 95, "symmetry": "Ag", "relative_intensity": null, "raman_active": true, "kinetic_energy": "O 58%, Se 26%, Cu 16%"}, {"frequency_cm-1": 96, "symmetry": "Au", "relative_intensity": 1, "raman_active": false, "kinetic_energy": "Cu 39%, Se 31%, O 30%"}, {"frequency_cm-1": 107, "symmetry": "Ag", "relative_intensity": null, "raman_active": true, "kinetic_energy": "Cu 72%"}, {"frequency_cm-1": 111, "symmetry": "Ag", "relative_intensity": null, "raman_active": true, "kinetic_energy": "Cu 37%, Se 34%, O 29%"}, {"frequency_cm-1": 111, "symmetry": "Au", "relative_intensity": 1, "raman_active": false, "kinetic_energy": "O 46%, Se 36%, Cu 18%"}, {"frequency_cm-1": 118, "symmetry": "Au", "relative_intensity": 0, "raman_active": false, "kinetic_energy": "Se 43%, O 31%, Cu 26%", "motion": "shifts SeO₃ groups"}, {"frequency_cm-1": 120, "symmetry": "Ag", "relative_intensity": null, "raman_active": true, "kinetic_energy": "Se 41%, Cu 36%, O 23%", "motion": "shifts SeO₃ groups"}, {"frequency_cm-1": 124, "symmetry": "Au", "relative_intensity": 2, "raman_active": false, "kinetic_energy": "Cu 36%, Se 36%, O 28%"}, {"frequency_cm-1": 131, "symmetry": "Au", "relative_intensity": 0, "raman_active": false, "kinetic_energy": "Cu 39%, Se 31%, O 30%"}, {"frequency_cm-1": 132, "symmetry": "Ag", "relative_intensity": null, "raman_active": true, "kinetic_energy": "Cu 60%, Se 28%"}, {"frequency_cm-1": 132, "symmetry": "Au", "relative_intensity": 0, "raman_active": false, "kinetic_energy": "Se 37%, Cu 35%, O 28%"}, {"frequency_cm-1": 141, "symmetry": "Ag", "relative_intensity": null, "raman_active": true, "kinetic_energy": "Cu 53%, O 31%, Se 16%"}, {"frequency_cm-1": 148, "symmetry": "Ag", "relative_intensity": null, "raman_active": true, "kinetic_energy": "O 35%, Cu 34%, Se 31%"}, {"frequency_cm-1": 152, "symmetry": "Au", "relative_intensity": 2, "raman_active": false, "kinetic_energy": "Cu 45%, Se 34%, O 21%"}, {"frequency_cm-1": 153, "symmetry": "Ag", "relative_intensity": null, "raman_active": true, "kinetic_energy": "Cu 43%, O 31%, Se 26%"}, {"frequency_cm-1": 157, "symmetry": "Au", "relative_intensity": 2, "raman_active": false, "kinetic_energy": "O 38%, Cu 32%, Se 30%"}, {"frequency_cm-1": 160, "symmetry": "Ag", "relative_intensity": null, "raman_active": true, "kinetic_energy": "O 47%, Se 30%, Cu 23%"}, {"frequency_cm-1": 166, "symmetry": "Ag", "relative_intensity": null, "raman_active": true, "kinetic_energy": "Se 47%, Cu 29%, O 24%", "motion": "shifts SeO₃ groups"}, {"frequency_cm-1": 168, "symmetry": "Au", "relative_intensity": 0, "raman_active": false, "kinetic_energy": "Se 34%, O 33%, Cu 33%"}, {"frequency_cm-1": 173, "symmetry": "Ag", "relative_intensity": null, "raman_active": true, "kinetic_energy": "Cu 44%, Se 33%, O 23%"}, {"frequency_cm-1": 175, "symmetry": "Au", "relative_intensity": 9, "raman_active": false, "kinetic_energy": "Cu 51%, O 31%, Se 18%"}, {"frequency_cm-1": 181, "symmetry": "Au", "relative_intensity": 0, "raman_active": false, "kinetic_energy": "Cu 65%, O 29%"}, {"frequency_cm-1": 184, "symmetry": "Ag", "relative_intensity": null, "raman_active": true, "kinetic_energy": "O 47%, Cu 38%, Se 16%"}, {"frequency_cm-1": 184, "symmetry": "Au", "relative_intensity": 2, "raman_active": false, "kinetic_energy": "O 46%, Cu 37%, Se 17%"}, {"frequency_cm-1": 189, "symmetry": "Ag", "relative_intensity": null, "raman_active": true, "kinetic_energy": "Cu 54%, Se 25%, O 22%"}, {"frequency_cm-1": 194, "symmetry": "Au", "relative_intensity": 0, "raman_active": false, "kinetic_energy": "Cu 58%, O 34%"}, {"frequency_cm-1": 206, "symmetry": "Ag", "relative_intensity": null, "raman_active": true, "kinetic_energy": "O 63%, Cu 21%, Se 17%"}, {"frequency_cm-1": 207, "symmetry": "Au", "relative_intensity": 2, "raman_active": false, "kinetic_energy": "O 52%, Cu 25%, Se 24%"}, {"frequency_cm-1": 211, "symmetry": "Ag", "relative_intensity": null, "raman_active": true, "kinetic_energy": "O 49%, Cu 39%"}, {"frequency_cm-1": 212, "symmetry": "Ag", "relative_intensity": null, "raman_active": true, "kinetic_energy": "Cu 40%, O 34%, Se 26%"}, {"frequency_cm-1": 217, "symmetry": "Au", "relative_intensity": 1, "raman_active": false, "kinetic_energy": "O 52%, Cu 32%, Se 16%", "motion": "turns SeO₃ groups"}, {"frequency_cm-1": 236, "symmetry": "Au", "relative_intensity": 3, "raman_active": false, "kinetic_energy": "O 59%, Cu 31%"}, {"frequency_cm-1": 238, "symmetry": "Ag", "relative_intensity": null, "raman_active": true, "kinetic_energy": "O 58%, Cu 38%"}, {"frequency_cm-1": 249, "symmetry": "Au", "relative_intensity": 6, "raman_active": false, "kinetic_energy": "O 53%, Cu 30%, Se 17%"}, {"frequency_cm-1": 262, "symmetry": "Ag", "relative_intensity": null, "raman_active": true, "kinetic_energy": "Cu 53%, O 35%"}, {"frequency_cm-1": 265, "symmetry": "Au", "relative_intensity": 3, "raman_active": false, "kinetic_energy": "Cu 58%, Se 27%"}, {"frequency_cm-1": 269, "symmetry": "Ag", "relative_intensity": null, "raman_active": true, "kinetic_energy": "Cu 60%, Se 25%"}, {"frequency_cm-1": 278, "symmetry": "Au", "relative_intensity": 3, "raman_active": false, "kinetic_energy": "O 49%, Cu 35%, Se 17%"}, {"frequency_cm-1": 282, "symmetry": "Ag", "relative_intensity": null, "raman_active": true, "kinetic_energy": "O 62%, Cu 31%"}, {"frequency_cm-1": 292, "symmetry": "Ag", "relative_intensity": null, "raman_active": true, "kinetic_energy": "O 58%, Cu 24%, Se 19%"}, {"frequency_cm-1": 299, "symmetry": "Au", "relative_intensity": 3, "raman_active": false, "kinetic_energy": "O 46%, Cu 40%"}, {"frequency_cm-1": 307, "symmetry": "Au", "relative_intensity": 5, "raman_active": false, "kinetic_energy": "O 71%, Se 17%"}, {"frequency_cm-1": 309, "symmetry": "Au", "relative_intensity": 1, "raman_active": false, "kinetic_energy": "O 65%, Se 18%, Cu 17%"}, {"frequency_cm-1": 311, "symmetry": "Ag", "relative_intensity": null, "raman_active": true, "kinetic_energy": "O 63%, Cu 21%, Se 16%"}, {"frequency_cm-1": 331, "symmetry": "Ag", "relative_intensity": null, "raman_active": true, "kinetic_energy": "O 72%"}, {"frequency_cm-1": 333, "symmetry": "Au", "relative_intensity": 10, "raman_active": false, "kinetic_energy": "O 72%, Cu 16%"}, {"frequency_cm-1": 337, "symmetry": "Ag", "relative_intensity": null, "raman_active": true, "kinetic_energy": "O 72%, Cu 17%"}, {"frequency_cm-1": 360, "symmetry": "Au", "relative_intensity": 3, "raman_active": false, "kinetic_energy": "O 88%", "motion": "bends SeO₃ groups"}, {"frequency_cm-1": 366, "symmetry": "Ag", "relative_intensity": null, "raman_active": true, "kinetic_energy": "O 79%, Cu 16%", "motion": "stretches Cu–O"}, {"frequency_cm-1": 369, "symmetry": "Au", "relative_intensity": 9, "raman_active": false, "kinetic_energy": "O 88%", "motion": "bends SeO₃ groups"}, {"frequency_cm-1": 375, "symmetry": "Ag", "relative_intensity": null, "raman_active": true, "kinetic_energy": "O 90%", "motion": "bends SeO₃ groups"}, {"frequency_cm-1": 378, "symmetry": "Ag", "relative_intensity": null, "raman_active": true, "kinetic_energy": "O 86%", "motion": "stretches Cu–O"}, {"frequency_cm-1": 386, "symmetry": "Au", "relative_intensity": 3, "raman_active": false, "kinetic_energy": "O 84%", "motion": "stretches Cu–O"}, {"frequency_cm-1": 405, "symmetry": "Ag", "relative_intensity": null, "raman_active": true, "kinetic_energy": "O 89%", "motion": "bends SeO₃ groups"}, {"frequency_cm-1": 410, "symmetry": "Au", "relative_intensity": 24, "raman_active": false, "kinetic_energy": "O 84%", "motion": "stretches Cu–O"}, {"frequency_cm-1": 424, "symmetry": "Ag", "relative_intensity": null, "raman_active": true, "kinetic_energy": "O 91%", "motion": "stretches Cu–O"}, {"frequency_cm-1": 433, "symmetry": "Ag", "relative_intensity": null, "raman_active": true, "kinetic_energy": "O 84%", "motion": "stretches Cu–O"}, {"frequency_cm-1": 434, "symmetry": "Au", "relative_intensity": 15, "raman_active": false, "kinetic_energy": "O 88%", "motion": "bends SeO₃ groups"}, {"frequency_cm-1": 460, "symmetry": "Au", "relative_intensity": 13, "raman_active": false, "kinetic_energy": "O 90%", "motion": "bends SeO₃ groups"}, {"frequency_cm-1": 467, "symmetry": "Ag", "relative_intensity": null, "raman_active": true, "kinetic_energy": "O 87%", "motion": "stretches Cu–O"}, {"frequency_cm-1": 472, "symmetry": "Au", "relative_intensity": 15, "raman_active": false, "kinetic_energy": "O 86%", "motion": "stretches Cu–O"}, {"frequency_cm-1": 483, "symmetry": "Au", "relative_intensity": 8, "raman_active": false, "kinetic_energy": "O 86%", "motion": "stretches Cu–O"}, {"frequency_cm-1": 485, "symmetry": "Ag", "relative_intensity": null, "raman_active": true, "kinetic_energy": "O 81%", "motion": "stretches Cu–O"}, {"frequency_cm-1": 491, "symmetry": "Au", "relative_intensity": 10, "raman_active": false, "kinetic_energy": "O 86%", "motion": "bends SeO₃ groups"}, {"frequency_cm-1": 492, "symmetry": "Ag", "relative_intensity": null, "raman_active": true, "kinetic_energy": "O 89%", "motion": "bends SeO₃ groups"}, {"frequency_cm-1": 513, "symmetry": "Au", "relative_intensity": 29, "raman_active": false, "kinetic_energy": "O 83%", "motion": "stretches Cu–O"}, {"frequency_cm-1": 516, "symmetry": "Ag", "relative_intensity": null, "raman_active": true, "kinetic_energy": "O 88%", "motion": "bends SeO₃ groups"}, {"frequency_cm-1": 529, "symmetry": "Au", "relative_intensity": 15, "raman_active": false, "kinetic_energy": "O 84%", "motion": "stretches Cu–O"}, {"frequency_cm-1": 530, "symmetry": "Ag", "relative_intensity": null, "raman_active": true, "kinetic_energy": "O 84%", "motion": "bends SeO₃ groups"}, {"frequency_cm-1": 547, "symmetry": "Au", "relative_intensity": 2, "raman_active": false, "kinetic_energy": "O 87%", "motion": "bends SeO₃ groups"}, {"frequency_cm-1": 551, "symmetry": "Ag", "relative_intensity": null, "raman_active": true, "kinetic_energy": "O 88%", "motion": "bends SeO₃ groups"}, {"frequency_cm-1": 551, "symmetry": "Au", "relative_intensity": 15, "raman_active": false, "kinetic_energy": "O 87%", "motion": "stretches Cu–O"}, {"frequency_cm-1": 587, "symmetry": "Ag", "relative_intensity": null, "raman_active": true, "kinetic_energy": "O 91%", "motion": "stretches Cu–O"}, {"frequency_cm-1": 631, "symmetry": "Au", "relative_intensity": 100, "raman_active": false, "kinetic_energy": "O 84%, Se 15%", "motion": "stretches Se–O antisymmetrically"}, {"frequency_cm-1": 632, "symmetry": "Ag", "relative_intensity": null, "raman_active": true, "kinetic_energy": "O 84%", "motion": "stretches Se–O antisymmetrically"}, {"frequency_cm-1": 661, "symmetry": "Au", "relative_intensity": 89, "raman_active": false, "kinetic_energy": "O 84%, Se 15%", "motion": "stretches Se–O antisymmetrically"}, {"frequency_cm-1": 662, "symmetry": "Ag", "relative_intensity": null, "raman_active": true, "kinetic_energy": "O 86%", "motion": "stretches Se–O antisymmetrically"}, {"frequency_cm-1": 684, "symmetry": "Ag", "relative_intensity": null, "raman_active": true, "kinetic_energy": "O 85%", "motion": "stretches Se–O antisymmetrically"}, {"frequency_cm-1": 694, "symmetry": "Au", "relative_intensity": 74, "raman_active": false, "kinetic_energy": "O 85%, Se 15%", "motion": "stretches Se–O antisymmetrically"}, {"frequency_cm-1": 714, "symmetry": "Au", "relative_intensity": 55, "raman_active": false, "kinetic_energy": "O 84%, Se 16%", "motion": "stretches Se–O antisymmetrically"}, {"frequency_cm-1": 718, "symmetry": "Ag", "relative_intensity": null, "raman_active": true, "kinetic_energy": "O 84%, Se 15%", "motion": "stretches Se–O antisymmetrically"}, {"frequency_cm-1": 734, "symmetry": "Au", "relative_intensity": 27, "raman_active": false, "kinetic_energy": "O 86%", "motion": "stretches Se–O antisymmetrically"}, {"frequency_cm-1": 739, "symmetry": "Ag", "relative_intensity": null, "raman_active": true, "kinetic_energy": "O 86%", "motion": "stretches Se–O antisymmetrically"}, {"frequency_cm-1": 744, "symmetry": "Au", "relative_intensity": 19, "raman_active": false, "kinetic_energy": "O 84%, Se 16%", "motion": "stretches Se–O antisymmetrically"}, {"frequency_cm-1": 768, "symmetry": "Ag", "relative_intensity": null, "raman_active": true, "kinetic_energy": "O 85%, Se 15%", "motion": "stretches Se–O antisymmetrically"}, {"frequency_cm-1": 789, "symmetry": "Au", "relative_intensity": 9, "raman_active": false, "kinetic_energy": "O 90%", "motion": "stretches Se–O symmetrically"}, {"frequency_cm-1": 801, "symmetry": "Au", "relative_intensity": 3, "raman_active": false, "kinetic_energy": "O 89%", "motion": "stretches Se–O symmetrically"}, {"frequency_cm-1": 801, "symmetry": "Ag", "relative_intensity": null, "raman_active": true, "kinetic_energy": "O 90%", "motion": "stretches Se–O"}, {"frequency_cm-1": 817, "symmetry": "Ag", "relative_intensity": null, "raman_active": true, "kinetic_energy": "O 90%", "motion": "stretches Se–O symmetrically"}, {"frequency_cm-1": 822, "symmetry": "Au", "relative_intensity": 17, "raman_active": false, "kinetic_energy": "O 89%", "motion": "stretches Se–O"}, {"frequency_cm-1": 828, "symmetry": "Ag", "relative_intensity": null, "raman_active": true, "kinetic_energy": "O 88%", "motion": "stretches Se–O"}]}, "ground_state": {"method": "r²SCAN", "program": "dft", "energy_above_hull_meV_per_atom": 0, "magnetic_order": "antiferromagnetic"}, "notes_on_the_results": {"notes": ["The second strongest line, at 661 cm⁻¹, is 89% as strong as the strongest, so a small error could make them change places.", "The Born charges, as means over directions and each element's atoms, are 1.90 for Cu, 2.59 for Se and −1.54 for O. A line's dipole needn't follow from the mean Born charges, since their principal values run from 1.09 to 2.56 for Cu, from 0.90 to 4.05 for Se and from −3.31 to −0.70 for O.", "The remaining notes are on the crystal's structure and ground state.", "Without a U, the gap in r²SCAN of a compound with moments on an open d shell can be several times too narrow."]}, "run_times": {"this_property": ["r²SCAN finite-difference Γ-point phonons with their ground state (68 atoms, 32 k-points, spin-polarised): 6.0 h on 16 vCPUs (Intel Xeon).", "r²SCAN single point with Berry-phase polarisation (68 atoms, 60 k-points, spin-polarised): 2.6 min on 16 vCPUs (AMD EPYC).", "r²SCAN single point with Berry-phase polarisation, 102 runs (68 atoms, 60 k-points, spin-polarised): 1.7 to 8.5 min each on 32 vCPUs, summing to 6.5 h.", "HSE06 single point (68 atoms, 12 k-points, spin-polarised): 9.2 min on 16 vCPUs (AMD EPYC).", "HSE06 DFPT permittivity and Born charges with their ground state (68 atoms, 12 k-points, further k-points of its own for the field's response, spin-polarised): 1.9 h on 32 vCPUs (Intel Xeon).", "Together these used 370 vCPU-hours."]}}